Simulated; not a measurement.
{"formula": "RaCrS2", "space_group": "P4/nmm", "property": "magnetic ground state among collinear orders", "method": {"name": "r²SCAN+rVV10", "program": "dft", "known_error": "On metals of V to Ni other than oxides and halides in our tests, it told rightly whether a magnet has a net moment or is an antiferromagnet in 82 of 96, made strong magnets' net moments 14% too large on average, and gave moments to 13 of 22 that have no magnetic order."}, "notes": ["The moments are spins alone, and a site's is that within a sphere whose radius is about 0.4 of its atom's shortest bond.", "A label such as S1 counts that element's sites, in the structure's order.", "The values with spin–orbit coupling rest on a further run, with no atom moved and the spins started along c. All the others leave it out.", "Nearly all the compounds of Ra from which the hull is built are copies of like elements' compounds, so a missing competing phase is likelier than usual.", "Plain r²SCAN's moments in the antiferromagnetic metals that we tested were about right where the measured ones are large, but 1 to 2 μB too high where those are about 2 μB or less. Plain r²SCAN also gives moments, small or large, to many metals that have no magnetic order."], "caution": "Some of these results are doubtful; see the notes after them.", "structure": {"origin_choice": 2, "cell": {"a": 4.655, "c": 9.243}, "sites": [["Ra", "2c", 0.25, 0.25, 0.3084], ["Cr", "2c", 0.25, 0.25, 0.9173], ["S", "2a", 0.75, 0.25, 0], ["S", "2c", 0.25, 0.25, 0.6545]], "relaxed_in": "r²SCAN+rVV10", "starting_structure": "a calculated one, made by putting other elements into a structure from the Materials Project or the Crystallography Open Database, with its cell estimated from like compounds, by learned potentials and a fit to DFT's volumes"}, "values": {"magnetic_order": "antiferromagnetic", "kind_of_order_is_decided_in_this_method": false, "net_moment_μB_per_formula_unit": 0.0, "site_moments_μB": {"Cr": [3.33, -3.33], "S1": [0.06, -0.06]}, "with_spin_orbit": {"sizes_of_spin_moments_μB": {"Cr": 3.33}}, "without_it_on_the_same_k_points": {"sizes_of_spin_moments_μB": {"Cr": 3.33}}, "list_of_orders": [{"order": "the ground state's order (spins opposed in none of the Cr–Cr pairs at 3.63 Å, none at 4.66 Å and all at 8.39 Å)", "energy_meV_per_magnetic_atom": -2.9}, {"order": "parallel spins", "energy_meV_per_magnetic_atom": 0}, {"order": "spins opposed in all of the Cr–Cr pairs at 3.63 Å, none at 4.66 Å and all at 8.39 Å", "energy_meV_per_magnetic_atom": 11.8}, {"order": "spins opposed in all of the Cr–Cr pairs at 3.63 Å, none at 4.66 Å and none at 8.39 Å", "energy_meV_per_magnetic_atom": 14.0}, {"order": "spins opposed in half of the Cr–Cr pairs at 3.63 Å, all at 4.66 Å and half at 8.39 Å", "energy_meV_per_magnetic_atom": 104}]}, "ground_state": {"method": "r²SCAN+rVV10", "program": "dft", "energy_above_hull_meV_per_atom": 0}, "notes_on_the_results": {"notes": ["By their coarse meshes of k-points, the list's energies can be several meV off.", "The magnetic order is undecided, since the lowest states are too close to rank with confidence. One of them has a net moment of 4.0 μB per formula unit, and the values are for another. Spins are parallel out to 7.52 Å, and opposed in all of the Cr–Cr pairs at 8.39 Å and in all at 9.24 Å. The spins form (001) layers 1.5 to 7.7 Å apart, two up and two down. The pairs that S bridges at over 140° are Cr–S–Cr at 4.66 Å (144°), all parallel.", "This is the lowest state found from seven collinear starts. The list's distances and energies, per Cr, are from rougher runs with fewer k-points, on the structure relaxed from parallel spins. With the full k-points, and relaxed only where that promised a gain, this state lies 2.9 meV per Cr below parallel spins. Relaxing this order promised next to no gain, so its structure is the one to which the parallel start relaxed. The list leaves out further states, from +47 up.", "The Cr ions lie on a symmetry axis and, by a rough count from the net moment, may have their d level partly filled, and no run started from a Jahn–Teller distortion that alternates from ion to ion. So r²SCAN+rVV10 could have missed a gap that needs such a distortion, or an order of the orbitals or charges.", "The ground state's bands, in r²SCAN+rVV10, touch or overlap only slightly, and that functional can close a real gap."]}}